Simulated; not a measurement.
{"formula": "AgScP2Se6", "space_group": "P-31c", "property": "band gap", "method": {"name": "HSE06, without phonons or spin–orbit coupling, but for the values that name the coupling", "program": "dft", "known_error": "In our tests on 80 compounds of Cu or Ag, HSE06 missed the measured gap by 0.35 eV on average, and was usually too narrow."}, "notes": ["HSE06's band edges were sought on its k-mesh, at points where the ground state's bands lie at or near their edges, and where its own levels pointed to a narrower gap. So a place that symmetry doesn't fix is usually taken from those bands, and is only rough.", "Coordinates of k are in the reciprocal axes of the conventional cell."], "values": {"band_gap_eV": 2.39, "gap_type": "indirect", "valence_top_at": "near k = (0.17, 0.17, 0.12)", "conduction_bottom_at": "near k = (0.37, 0.22, 0.04)", "least_direct_gap_eV": 2.46, "least_direct_gap_at": "near k = (0.25, 0.25, 0.06)", "band_gap_with_spin_orbit_eV": 2.38}, "structure": {"cell": {"a": 6.465, "c": 13.42}, "sites": [["Ag", "2c", "1/3", "2/3", 0.25], ["Sc", "2a", 0, 0, 0.25], ["P", "4f", "1/3", "2/3", 0.6668], ["Se", "12i", 0.0212, 0.3308, 0.6194]], "relaxed_in": "r²SCAN+rVV10", "starting_structure": "a calculated one from the Materials Project"}, "ground_state": {"method": "r²SCAN+rVV10", "program": "dft", "energy_above_hull_meV_per_atom": 0, "band_gap_eV": 1.73, "magnetic_order": "none"}, "notes_on_the_results": {"notes": ["At their nearest, the two edges' k-points lie 0.27 Å⁻¹ apart.", "The gap with spin–orbit coupling is HSE06's, less the 0.01 eV that the coupling takes from the gap in r²SCAN on this structure."]}, "run_times": {"this_property": ["HSE06 single point with band energies (20 atoms, 32 k-points, bands at 3 k-points): 3.4 min on 16 vCPUs (AMD EPYC).", "r²SCAN single point, 2 runs (20 atoms): 16 s (32 k-points) and 33 s (108 k-points) on 4 vCPUs (AMD EPYC).", "r²SCAN single point with band energies, 3 runs (20 atoms, 32 k-points): from 12 s (bands at 25 k-points) to 15 s (bands at 45 k-points) on 16 vCPUs (AMD EPYC), summing to 41 s.", "r²SCAN+SOC single point with band energies (20 atoms, 32 k-points, with a search for the band edges over many further k-points): 14 min on 16 vCPUs (AMD EPYC).", "Together these used 5.0 vCPU-hours.", "Of these, the runs added for a study of the band edges with spin–orbit coupling (methods run: r²SCAN, r²SCAN+SOC) used 4.0 vCPU-hours.", "A calculation may also rest on runs that weren't added for it."]}}